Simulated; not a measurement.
{"material": "amorphous SiO₂/largely crystalline HfO₂ with an oxide layer of Sc, at 3.6×10¹⁴ cations/cm²", "family": "thinner and thicker dipole layers between amorphous silica and largely crystalline hafnia", "design": {"dopant": "Sc", "codopant": null, "share": 50, "cations": 4}, "added_cations_1e14_per_cm2": {"Sc": 3.63}, "method": "Learned potentials made this structure. NEP89 quenched the two films, and PET-MAD relaxed them, and then, with every mass set to 25 u, melted the middle of the stack at 5000 K, held it at 3200 K for 4.5 ps, cooled it to 1400 K in 9 ps and then to 100 K, and relaxed it. r²SCAN at 500 eV (PAW, Γ point, dipole correction) then relaxed it for up to 12 steps, towards 0.12 eV/Å. Atoms tagged 0 stayed where the potentials put them, and those tagged 2 moved as one body. The undoped stacks' and crystalline oxides' values were calculated beforehand in the DFT code, with the same PAW files. A threshold shift is the vacuum step of a blank, which is the same stack with a layer of HfO₂, less this stack's. The blank's layer has as many cations as this one. What HSE06 adds to the blank is taken from a blank with eight. No cell was tested for whether bonds still join the silica to the hafnia.", "check_against_measurements": "At this dose the method failed its check. With La, Al and Y, mean shifts from the blank were 0.165 V off, where predicting no shift gives 0.166, though the three came out in the measured order. From the stack with no layer, which wasn't the check's zero, they were 0.05 V off. The measured values were interpolated or scaled from other doses, and the other elements and quantities are unchecked at this one. Measured with Sc alone, in other stacks: −0.05 V for a whole film of its oxide, with fixed charge taken out (Adachi et al., ECS Transactions 11(4), 157, 2007).", "limits": "There is no silicon channel, gate metal or fixed charge, and the layer was put at the interface by hand. The potentials have no explicit long-range electrostatics. PET-MAD's energies favour large dipoles more than r²SCAN's do, so it probably exaggerates differences between layers. The slab's free faces can set its gap. The melt's height is fixed by an assumed volume for each oxide, which the added thickness mostly repeats.", "note": "This is one small glass. Its step scatters from glass to glass by 0.6 to 1.2 V, depending on the layer, so only the mean of many is a prediction. A state's shares are as the DFT code divides it among the atoms, and another division would give other shares.", "zero_of_the_shifts": "The blank only adds HfO₂ to HfO₂, which should shift nothing, yet its vacuum step lies 0.21 ± 0.05 V from that of the stack with no layer, for an unknown cause. So the zero of these shifts is unsure by about that much, and those from the blank were mostly more negative than the measured ones. This layer's mean shift is negative from the blank and positive from the stack with no layer, so the calculation doesn't show which way it moves a threshold.", "threshold_shift_of_all_cells_V": {"mean": -0.007, "standard_error": 0.067, "cells": 128, "mean_from_the_stack_with_no_layer": 0.206}, "r2SCAN": {"vacuum_step_hafnia_less_silica_eV": -1.355, "slab_gap_eV": 4.512, "highest_filled_state_shares": {"O": 0.95, "Si": 0.02, "Hf": 0.02, "Sc": 0.01}, "lowest_empty_state_shares": {"O": 0.4, "Si": 0.0, "Hf": 0.59, "Sc": 0.01}, "threshold_shift_V": 0.083, "largest_force_left_eV_per_angstrom": 0.042, "dopants": {"Sc": {"effective_coordination_number": 5.23, "oxygen_bond_angstrom": 2.069, "share_of_its_oxygens_on_Si": 0.16, "share_of_its_oxygens_on_Hf": 0.95}}, "Si_O_Si_bridges": 44, "oxygens_on_one_Si": 8, "O_O_bonds": 0}, "structure_from_the_learned_potentials": {"cell_angstrom": [10.5, 10.5, 28.0], "elements": "O Si O O O Si Si Si Si O O Si O O O O Si O O O O O O Si O Si O O O O O Si O O O O Si O O Si O O Si O Si Si O O O Si Si Si Si O Si Si O Si O O O Si Si O O O O O O O O O O Hf O O O Hf Hf Hf O O O Hf O O O O Hf Hf Hf Hf O Hf Hf O O O O O Hf Hf O O O Hf Hf Hf O O O O O O O Hf O O O O O O O Hf O O Hf Hf Hf O O Hf O O O O Hf O O O O O O Hf Sc O O Sc O Sc Sc O O O", "tags": "1001110111111100000110001101011101111010101110000101000111010000011100012222111221212111111121221122212122212222111211122112121221112211221122121111111111", "positions_angstrom": [[5.365, 8.095, 15.076], [4.524, 10.298, 5.997], [1.972, 4.996, 6.543], [3.298, 0.127, 9.9], [1.095, 3.81, 12.807], [4.556, 2.784, 11.931], [3.104, 3.962, 7.113], [0.87, 5.057, 11.814], [5.624, 9.183, 11.484], [0.543, 8.3, 10.798], [0.135, 6.261, 12.545], [0.41, 9.318, 12.096], [3.559, 1.573, 12.225], [7.946, 4.303, 11.235], [4.598, 0.019, 7.635], [3.506, 0.895, 5.334], [0.924, 6.164, 7.008], [7.426, 4.479, 6.39], [9.435, 8.549, 8.707], [0.069, 2.029, 14.393], [6.089, 7.921, 12.385], [1.912, 10.171, 6.938], [0.801, 6.593, 8.577], [9.848, 1.529, 6.341], [0.609, 9.0, 13.711], [5.559, 7.215, 13.766], [3.828, 8.836, 5.773], [8.486, 1.823, 11.999], [4.62, 3.964, 6.446], [3.983, 4.107, 12.753], [4.796, 5.582, 10.634], [10.29, 7.478, 9.58], [3.237, 8.404, 8.291], [6.79, 10.297, 11.63], [4.102, 6.507, 13.24], [1.977, 3.68, 15.202], [3.122, 0.184, 11.516], [7.57, 10.186, 7.59], [7.971, 3.69, 13.81], [2.565, 8.672, 6.817], [9.397, 9.897, 12.117], [9.697, 3.078, 6.748], [7.631, 3.15, 12.356], [2.333, 5.624, 11.354], [3.815, 5.551, 11.944], [2.15, 1.126, 6.217], [9.974, 0.565, 7.654], [9.91, 5.659, 6.624], [6.497, 2.114, 6.977], [4.693, 4.404, 9.48], [7.138, 0.727, 6.407], [8.301, 0.343, 11.415], [8.919, 4.444, 7.096], [8.658, 4.427, 8.714], [4.135, 9.626, 8.92], [9.033, 4.904, 10.195], [5.321, 8.991, 9.874], [0.58, 3.569, 14.318], [6.092, 4.233, 8.592], [1.572, 10.445, 11.878], [2.488, 2.455, 7.113], [8.942, 10.105, 8.472], [6.124, 3.7, 7.049], [1.508, 7.546, 6.334], [8.492, 1.073, 5.562], [9.119, 6.527, 10.182], [8.652, 0.358, 9.851], [0.048, 4.438, 10.562], [3.309, 4.565, 8.578], [6.03, 0.002, 5.461], [0.724, 1.404, 5.484], [4.446, 3.056, 10.341], [3.629, 2.607, 20.848], [5.379, 3.723, 21.13], [0.132, 5.134, 20.648], [5.372, 5.094, 22.598], [10.409, 1.266, 16.884], [7.042, 0.126, 18.447], [7.021, 5.225, 18.56], [7.132, 1.14, 22.239], [7.129, 10.384, 20.657], [0.146, 3.747, 17.218], [1.878, 10.344, 22.611], [3.566, 10.32, 18.54], [7.126, 7.858, 20.84], [5.385, 9.215, 18.988], [5.326, 6.471, 18.763], [2.306, 0.911, 15.9], [8.03, 5.183, 15.096], [1.652, 7.79, 17.263], [1.79, 2.608, 17.195], [0.667, 0.317, 15.197], [3.617, 5.134, 20.648], [3.845, 4.566, 15.139], [8.882, 3.722, 21.132], [8.875, 5.097, 22.6], [8.914, 7.145, 15.175], [5.536, 3.866, 18.86], [8.884, 10.345, 22.609], [5.379, 10.345, 22.612], [5.376, 8.975, 21.14], [3.752, 5.132, 18.463], [3.626, 10.383, 20.656], [1.996, 3.853, 19.009], [0.131, 2.607, 20.85], [3.622, 6.385, 22.233], [1.879, 3.725, 21.136], [0.044, 0.043, 18.556], [0.13, 10.385, 20.652], [0.125, 7.859, 20.843], [5.383, 2.287, 22.659], [1.871, 7.538, 22.663], [8.808, 4.211, 19.018], [2.149, 6.323, 18.465], [3.528, 8.771, 17.19], [3.63, 1.138, 22.239], [7.428, 4.136, 16.776], [4.179, 9.605, 12.121], [8.888, 1.224, 18.959], [1.882, 2.287, 22.666], [5.377, 7.535, 22.661], [7.321, 6.681, 17.188], [6.458, 5.93, 14.144], [7.124, 6.388, 22.228], [5.214, 3.279, 15.122], [7.122, 5.133, 20.644], [5.39, 7.836, 17.119], [8.877, 8.975, 21.136], [0.131, 1.136, 22.24], [4.354, 5.951, 16.526], [7.048, 9.221, 16.989], [8.791, 8.072, 17.0], [7.133, 2.608, 20.845], [8.872, 7.537, 22.66], [7.297, 1.528, 17.013], [1.753, 6.888, 15.547], [1.875, 8.975, 21.136], [3.624, 7.858, 20.849], [1.685, 9.15, 18.989], [1.929, 1.129, 18.589], [1.876, 5.095, 22.61], [8.88, 2.288, 22.666], [10.214, 6.883, 17.774], [0.125, 6.389, 22.233], [8.918, 2.649, 17.539], [10.095, 4.794, 14.793], [5.041, 1.076, 18.076], [0.234, 6.957, 14.343], [8.898, 9.18, 18.863], [5.673, 2.695, 16.947], [0.325, 5.149, 18.607], [0.12, 9.268, 16.646], [6.094, 2.634, 12.293], [3.617, 3.584, 17.06]]}, "structure_after_r2SCAN": {"cell_angstrom": [10.5, 10.5, 28.0], "elements": "O Si O O O Si Si Si Si O O Si O O O O Si O O O O O O Si O Si O O O O O Si O O O O Si O O Si O O Si O Si Si O O O Si Si Si Si O Si Si O Si O O O Si Si O O O O O O O O O O Hf O O O Hf Hf Hf O O O Hf O O O O Hf Hf Hf Hf O Hf Hf O O O O O Hf Hf O O O Hf Hf Hf O O O O O O O Hf O O O O O O O Hf O O Hf Hf Hf O O Hf O O O O Hf O O O O O O Hf Sc O O Sc O Sc Sc O O O", "tags": "1001110111111100000110001101011101111010101110000101000111010000011100012222111221212111111121221122212122212222111211122112121221112211221122121111111111", "positions_angstrom": [[5.553, 7.767, 15.03], [4.524, 10.298, 5.997], [1.972, 4.996, 6.543], [3.269, 0.06, 9.929], [1.102, 3.522, 12.692], [4.624, 2.646, 11.837], [3.104, 3.962, 7.113], [0.922, 4.802, 11.731], [5.673, 9.053, 11.465], [0.606, 8.205, 10.76], [0.143, 5.99, 12.441], [0.46, 9.154, 12.075], [3.652, 1.44, 12.213], [8.065, 4.21, 11.256], [4.598, 0.019, 7.635], [3.506, 0.895, 5.334], [0.924, 6.164, 7.008], [7.426, 4.479, 6.39], [9.435, 8.549, 8.707], [0.164, 1.7, 14.329], [6.155, 7.75, 12.304], [1.912, 10.171, 6.938], [0.801, 6.593, 8.577], [9.848, 1.529, 6.341], [0.654, 8.678, 13.636], [5.69, 6.958, 13.669], [3.828, 8.836, 5.773], [8.579, 1.684, 11.979], [4.62, 3.964, 6.446], [4.076, 3.947, 12.717], [4.844, 5.489, 10.631], [10.28, 7.448, 9.557], [3.237, 8.404, 8.291], [6.848, 10.151, 11.674], [4.187, 6.365, 13.186], [2.101, 3.313, 15.059], [3.166, 0.051, 11.551], [7.57, 10.186, 7.59], [8.013, 3.407, 13.789], [2.565, 8.672, 6.817], [9.46, 9.757, 12.116], [9.697, 3.078, 6.748], [7.709, 3.001, 12.294], [2.387, 5.407, 11.352], [3.868, 5.407, 11.929], [2.15, 1.126, 6.217], [9.974, 0.565, 7.654], [9.91, 5.659, 6.624], [6.497, 2.114, 6.977], [4.692, 4.352, 9.459], [7.138, 0.727, 6.407], [8.348, 0.206, 11.433], [8.919, 4.444, 7.096], [8.658, 4.427, 8.714], [4.135, 9.626, 8.92], [9.096, 4.848, 10.186], [5.345, 8.982, 9.845], [0.668, 3.244, 14.235], [6.092, 4.233, 8.592], [1.633, 10.297, 11.986], [2.488, 2.455, 7.113], [8.942, 10.105, 8.472], [6.124, 3.7, 7.049], [1.508, 7.546, 6.334], [8.492, 1.073, 5.562], [9.15, 6.474, 10.188], [8.654, 0.292, 9.868], [0.113, 4.307, 10.423], [3.309, 4.565, 8.578], [6.03, 0.002, 5.461], [0.724, 1.404, 5.484], [4.418, 2.971, 10.268], [3.819, 2.011, 20.701], [5.569, 3.128, 20.982], [0.322, 4.538, 20.5], [5.562, 4.499, 22.451], [10.557, 0.75, 16.761], [7.2, -0.376, 18.322], [7.195, 4.663, 18.416], [7.322, 0.545, 22.092], [7.319, 9.788, 20.51], [0.313, 3.227, 17.049], [2.068, 9.748, 22.464], [3.745, 9.777, 18.416], [7.316, 7.262, 20.692], [5.567, 8.655, 18.847], [5.527, 5.914, 18.645], [2.428, 0.5, 15.65], [8.115, 4.89, 15.048], [1.84, 7.271, 17.11], [1.961, 2.114, 17.021], [0.759, -0.068, 15.034], [3.807, 4.539, 20.5], [3.993, 4.134, 15.019], [9.072, 3.126, 20.985], [9.065, 4.501, 22.452], [9.019, 6.823, 15.03], [5.712, 3.302, 18.706], [9.074, 9.749, 22.462], [5.569, 9.749, 22.465], [5.566, 8.379, 20.992], [3.936, 4.591, 18.334], [3.816, 9.787, 20.508], [2.172, 3.288, 18.858], [0.321, 2.011, 20.703], [3.812, 5.79, 22.086], [2.069, 3.129, 20.988], [0.229, -0.492, 18.421], [0.32, 9.789, 20.504], [0.315, 7.263, 20.696], [5.573, 1.692, 22.511], [2.061, 6.942, 22.515], [8.991, 3.644, 18.868], [2.327, 5.762, 18.272], [3.706, 8.25, 17.064], [3.82, 0.542, 22.092], [7.555, 3.62, 16.637], [4.225, 9.455, 12.113], [9.054, 0.675, 18.804], [2.072, 1.691, 22.519], [5.567, 6.939, 22.514], [7.53, 6.136, 17.022], [6.575, 5.642, 13.989], [7.314, 5.792, 22.081], [5.359, 2.846, 14.948], [7.312, 4.538, 20.496], [5.579, 7.336, 17.023], [9.067, 8.38, 20.988], [0.321, 0.54, 22.092], [4.546, 5.478, 16.409], [7.255, 8.709, 16.91], [8.993, 7.59, 16.907], [7.323, 2.013, 20.698], [9.062, 6.941, 22.512], [7.455, 1.004, 16.864], [1.932, 6.46, 15.354], [2.065, 8.38, 20.989], [3.814, 7.262, 20.701], [1.879, 8.595, 18.856], [2.12, 0.57, 18.368], [2.066, 4.5, 22.462], [9.07, 1.692, 22.518], [10.398, 6.332, 17.599], [0.315, 5.793, 22.085], [9.073, 2.126, 17.368], [10.191, 4.47, 14.731], [5.22, 0.537, 17.947], [0.338, 6.618, 14.24], [9.12, 8.612, 18.767], [5.833, 2.166, 16.75], [0.502, 4.608, 18.458], [0.31, 8.767, 16.533], [6.177, 2.51, 12.098], [3.783, 3.084, 16.898]]}, "run_times": ["melt and quench of 2 cells with the learned potential PET-MAD, 64 runs (154 atoms): 1,883 to 4,346 s each on 4 vCPUs (AMD EPYC, Intel Xeon).", "r²SCAN relaxation, 128 runs (154 atoms): 101 to 874 s each on 16 vCPUs (AMD EPYC, Intel Xeon).", "HSE06 single point, 4 runs (154 atoms): 328 to 434 s each on 16 vCPUs (AMD EPYC)."]}